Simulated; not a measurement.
{"formula": "Hf2MoSn", "space_group": "P4/mmm", "property": "relaxed structure and formation energy", "method": {"name": "r²SCAN", "program": "dft", "known_error": "On alloys and other crystals with few anions or none in our tests, it missed measured formation enthalpies by 0.05 eV per atom and volumes by 1.5% on average. Its competing phases and elements may have used any of our builds. Put on one zero, their energies agreed within 0.13 meV per atom in nine of ten, but about one magnetic run in fifty ended in another state."}, "notes": ["A learned potential took the relaxation's first steps, and DFT finished it. No distortion of lower symmetry was looked for, except any that an order of spins or orbitals brings, so the crystal may be unstable against one.", "The values with spin–orbit coupling rest on a further run, with no atom moved. All the others leave it out.", "The hull is built from a list of measured and predicted phases of these elements, in the same method. Most of those were relaxed by a learned potential and then loosely by DFT, which in a few left the potential's cell as it was.", "In our tests the cohesive energies of 22 transition metals missed by 0.4 eV per atom on average, and a compound carries its elements' errors in proportion.", "The states at the Fermi level are averaged over about 0.1 eV.", "The formation energy is relative to hcp Hf, bcc Mo and grey Sn.", "Our list of phases has no other structure of this formula, so none was compared.", "r²SCAN puts grey tin, the reference for Sn, about 0.1 eV per atom too far below white tin, the metal (against the real difference in Mehl et al., arXiv:2010.07168). So a metal's formation energy can be about 0.1 eV too high for each Sn atom, as our fit to measured intermetallics also finds, with a wide scatter. That changes its energy above the hull only where elemental Sn is a competing phase."], "values": {"formation_energy_eV_per_atom": -0.304, "energy_above_hull_meV_per_atom": 30, "cohesive_energy_eV_per_atom": 5.71, "band_gap_eV": 0.0, "states_at_fermi_level_per_eV_per_atom": 0.38, "unenhanced_sommerfeld_coefficient_mJ_per_K2_per_mol_of_atoms": 0.91, "density_g_per_cm3": 12.0, "volume_Å3_per_atom": 19.77, "magnetic_order": "none", "formation_energy_with_spin_orbit_eV_per_atom": -0.309, "band_gap_with_spin_orbit_eV": 0.0, "states_at_fermi_level_with_spin_orbit_per_eV_per_atom": 0.39, "dimensions_of_bonding": 3, "is_polar": false, "nearest_neighbours_Å": {"Hf–Mo": 2.9, "Hf–Sn": 3.02}, "neighbours": {"Hf": "4 Mo at 2.90 Å, 6 Hf (1 at 2.97, 1 at 3.40 and 4 at 3.52 Å) and 4 Sn at 3.02 Å", "Mo": "8 Hf at 2.90 Å and 2 Sn at 3.19 Å", "Sn": "8 Hf at 3.02 Å, 2 Mo at 3.19 Å and 4 Sn at 3.52 Å"}, "shortest_distances_of_other_pairs_Å": {"Mo–Mo": 3.52}, "lowest_mixture_of_other_formulas": [{"formula": "Hf5Sn3", "space_group": "P6_3/mcm", "share_of_atoms": 0.4, "formation_energy_eV_per_atom": -0.433, "structure_is_from": "the Materials Project"}, {"formula": "HfMo2", "space_group": "Fd-3m", "share_of_atoms": 0.375, "formation_energy_eV_per_atom": -0.166, "structure_is_from": "the Materials Project"}, {"formula": "Hf5Sn4", "space_group": "P6_3/mcm", "share_of_atoms": 0.225, "formation_energy_eV_per_atom": -0.436, "structure_is_from": "the Materials Project"}], "energy_above_that_mixture_meV_per_atom": 30}, "structure": {"cell": {"a": 3.524, "c": 6.371}, "sites": [["Hf", "2g", 0, 0, 0.233], ["Mo", "1c", 0.5, 0.5, 0], ["Sn", "1d", 0.5, 0.5, 0.5]], "relaxed_in": "r²SCAN", "before_relaxation": {"source": "a calculated one from the Alexandria database", "space_group": "P4/mmm", "cell": {"a": 3.53, "c": 6.412}, "sites": [["Hf", "2g", 0, 0, 0.232], ["Mo", "1c", 0.5, 0.5, 0], ["Sn", "1d", 0.5, 0.5, 0.5]]}}, "notes_on_the_results": {"notes": ["No lower state came from starting with parallel spins."]}, "run_times": {"relaxation_and_ground_state": ["The learned potential PET-MAD, first guess at the structure, which DFT may not use (4 atoms): 13 s on 4 vCPUs (AMD EPYC).", "r²SCAN single point, 4 runs (4 atoms): from 6 s (384 k-points, light settings) to 9 s (384 k-points, spin-polarised, light settings) on 4 vCPUs (AMD EPYC), summing to 30 s.", "r²SCAN relaxation (4 atoms, 486 k-points, 5 steps): 11 s on 4 vCPUs (AMD EPYC).", "r²SCAN relaxation (4 atoms, 2,700 k-points, 6 steps): 16 s on 16 vCPUs (AMD EPYC).", "r²SCAN single point with band energies (4 atoms, 576 k-points, bands at 270 k-points): 17 s on 4 vCPUs (AMD EPYC).", "r²SCAN single point with density of states (4 atoms, 1,728 k-points): 16 s on 4 vCPUs (AMD EPYC).", "r²SCAN+SOC single point with density of states (4 atoms, 1,728 k-points): 20 s on 16 vCPUs (AMD EPYC).", "Together these used 15 vCPU-minutes."]}}